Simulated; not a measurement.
{"formula": "NaTeF5", "space_group": "Pnma", "property": "effective masses", "method": {"name": "r²SCAN without spin–orbit coupling or phonons, as the bare bands' conductivity masses, averaged over each edge's carriers at 300 K", "program": "The DFT code and BoltzTraP2 26.3.1", "known_error": "We have no test on bands as narrow as its holes', whose masses depend strongly on the functional, and whose real carriers often hop as small polarons, while in our tests the electrons' masses of 12 semiconductors were 8% off HSE06's."}, "notes": ["A carrier's mass is the harmonic mean over directions.", "The distance to the next band is the least at one k-point, among the states within 0.1 eV of the edge.", "Spin–orbit coupling on its heavy atoms can change the masses markedly.", "The remaining notes are on the crystal's structure and ground state.", "The gap of a halide in r²SCAN is typically 25 to 35% too narrow, by our tests.", "With spin–orbit coupling a gap in r²SCAN is usually too narrow, so it needn't be nearer the real one than the gap without."], "structure": {"cell": {"a": 10.177, "b": 5.88, "c": 7.123}, "sites": [["Na", "4c", 0.0022, 0.25, 0.1802], ["Te", "4c", 0.2355, 0.25, 0.6502], ["F", "4c", 0.1928, 0.25, 0.39], ["F", "8d", 0.0991, 0.0167, 0.645], ["F", "8d", 0.1351, 0.5236, 0.0486]], "relaxed_in": "r²SCAN", "starting_structure": "a measured one from the Crystallography Open Database"}, "values": {"electron_mass_mₑ": 1.1, "electron_masses_by_direction_mₑ": {"along b": 0.91, "along c": 1.2, "along a": 1.3}, "electron_density_of_states_mass_mₑ": 1.1, "effective_density_of_conduction_states_at_300_K_per_cm3": 2.9e+19, "conduction_bottom_at": "Γ", "distance_to_the_next_conduction_band_eV": 0.2, "hole_mass_mₑ": 6.6, "hole_masses_by_direction_mₑ": {"along c": 5.4, "along a": 7.0, "along b": 8.0}, "hole_density_of_states_mass_mₑ": 6.7, "effective_density_of_valence_states_at_300_K_per_cm3": 4.4e+20, "valence_top_at": "Γ", "distance_to_the_next_valence_band_eV": 0.0}, "ground_state": {"method": "r²SCAN", "program": "dft", "energy_above_hull_meV_per_atom": 0, "magnetic_order": "none"}, "run_times": {"this_property": ["r²SCAN single point with band energies, 6 runs (28 atoms, 24 k-points): from 11 s (bands at 14 k-points) to 43 s (bands at 320 k-points) on 16 vCPUs (AMD EPYC), summing to 2.6 min.", "r²SCAN single point with band energies (28 atoms, 24 k-points, bands at 1 k-point): 17 s on 4 vCPUs (AMD EPYC).", "BoltzTraP2, band interpolation and Boltzmann transport (28 atoms, 8 bands, 440 irreducible k-points): 8 s on 4 vCPUs (Intel Xeon).", "Together these used 44 vCPU-minutes."]}}